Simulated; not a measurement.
{"formula": "Cr2Ir3Zn", "space_group": "P4/mmm", "property": "optical response and colour of a metal", "method": {"name": "r²SCAN", "program": "dft", "known_error": "In our tests on 21 metals, its reflectance near 633 nm missed the measured one by 4 percentage points in the median, but by 19 to 28 in copper, TiN and AuAl₂, and in an earlier test by 38 in VN."}, "notes": ["The spectrum is that of independent particles, without local fields or spin–orbit coupling. The free electrons' damping isn't calculated, but taken as 0.1 eV. The transitions between bands are smeared by 0.1 eV, and their lifetimes, which would smooth peaks and dips, are left out.", "A reflectance is a flat surface's at normal incidence, and the colour is that of its mirror reflection in daylight. They and ε are means over polarisations. The film is free-standing and has that mean ε, and the sunlight is AM1.5G. The sphere is far smaller than the wavelength, and a value for a range is a mean over photon energy. The dip is the lowest clear local minimum from 390 to 750 nm, and its place is only rough.", "These are the figures of the magnetic order that is given, and can change much with that order. The plasma energy and colour can be far off if the moments are false.", "The lowest plasmon is taken as the first energy at which ε₁ rises through zero with an ε₂ under 2, or under 5 if that zero is sharp.", "The remaining notes are on the crystal's structure and ground state.", "r²SCAN puts the magnetic metals Cr, Fe and Co too low in energy beside many of their compounds, so one that has been made can seem unstable, most of all where that element is among its competing phases.", "r²SCAN can give a metal moments that are too large, or that the real one lacks, and can choose the wrong order."], "values": {"unscreened_plasma_energy_of_free_electrons_eV": 4.38, "least_unscreened_plasma_energy_over_polarisations_eV": 3.03, "polarisation_of_plasmon_and_onset": "across c", "lowest_plasmon_eV": null, "interband_onset_eV": null, "reflectance_percent": {"450 nm": 59, "550 nm": 62, "633 nm": 64, "650 nm": 65}, "permittivity_at_633_nm": {"ε1": -7.3, "ε2": 33}, "dip_in_reflectance": {"wavelength_nm": 480, "reflectance_percent": 58}, "interband_ε2": {"0.5 eV": 98, "0.75 eV": 71, "1 eV": 55, "1.25 eV": 44, "1.5 eV": 38, "2 eV": 31, "3 eV": 25, "5 eV": 7.5}, "plasmonic_quality_−ε1/ε2_at_633_nm": 0.22, "colour_CIELAB": {"L*": 83, "a*": 1, "b*": 3, "C*": 3}, "sunlight_absorbed_by_an_opaque_piece_percent": 34, "daylight_through_a_10_nm_film_percent": 15, "width_of_hyperbolic_range_eV": 0.0, "absorption_of_a_small_sphere_in_water_um2_per_um3": {"400 to 700 nm": 9.6, "700 to 1350 nm": 3.5}, "mean_interband_ε2_from_800_to_2500_nm": 58}, "structure": {"cell": {"a": 2.754, "c": 10.744}, "sites": [["Cr", "2g", 0, 0, 0.1701], ["Ir", "1c", 0.5, 0.5, 0], ["Ir", "2h", 0.5, 0.5, 0.3301], ["Zn", "1b", 0, 0, 0.5]], "relaxed_in": "r²SCAN", "starting_structure": "a calculated one from the Alexandria database"}, "ground_state": {"method": "r²SCAN", "program": "dft", "energy_above_hull_meV_per_atom": 18, "magnetic_order": "antiferromagnetic"}, "notes_on_the_results": {"notes": ["The free electrons' plasma energy is 4.38 eV (4.9 across c and 3.0 along c). The plasmon is given for light polarised across c, where the crystal conducts best. That polarisation's ε₁ first rises through zero at 1.61 eV, but with an ε₂ of 30 that is too damped to count as a plasmon. That polarisation has no plasmon up to 24 eV.", "For light polarised across c, the ε₂ of the transitions between bands is already over 1 at 0.3 eV, the lowest energy that is looked at, so no onset is given.", "At 633 nm, by axis, ε is −1.5 + 28i across c and −19 + 41i along c. Depending on the polarisation, it reflects 60% across c and 73% along c, a contrast of 13 points.", "The absorption of a small sphere of it in water has no strong, clear peak between 0.5 and 5 eV, but rises to 69 μm² per μm³ by 5 eV. The sphere's plasmon needs ε₁ near −3.5 and a small ε₂.", "From 1.07 eV to 1.50 eV, ε₁ is negative for one polarisation and positive for another, and that is the widest of several such stretches. But to count as hyperbolic it has to be larger in size than ε₂ in both, and no such range is 0.05 eV wide. Within that stretch it comes nearest at 1.23 eV, where ε is −14 + 40i across c and 4.6 + 58i along c."]}, "run_times": {"this_property": ["r²SCAN single point with independent-particle optics (12 atoms, 784 k-points, 392-point k-mesh for the optics, 196 bands, k·p interpolation between the k-points, spin-polarised): 94 s on 16 vCPUs (AMD EPYC)."]}}